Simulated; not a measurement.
{"series": "β-Hydride elimination from nPr in M(nPr)Cl3, in the gas", "what_changes": "the central atom, M", "about": "These values are gathered from the members' own records, and the series may have further members that aren't given here. A pair of members is compared in the methods that have both. The methods disagree on it if two put it in opposite orders, each by more than any stated margin, and it's otherwise too close to tell if one is within that margin. Signs are counted likewise. A percentage is null where the mean size is within the margin. Agreement between methods doesn't show that they're right.", "quantities": [{"quantity": "the reaction's enthalpy at 298 K, in kJ/mol", "methods_and_checks": ["Single points, in Gaussian bases, on PBE0-D3(BJ) structures, with shared vibrational and spin–orbit terms. CCSD(T) is in a triple-zeta basis, with MP2's correction to quadruple zeta. A member may never have been made. The check that follows covers only the members that are marked as within it. On 16 measured enthalpies of reductive elimination (of H2, CH4, SiH4 or a halogen, mostly from groups 13 and 14), ωB97M-V is off by a mean of 11 kJ/mol (3.7%), and passes the marks that were set beforehand."], "members": [{"member": "Ti(nPr)Cl3", "ωB97M-V": 134.4, "PBE0-D3(BJ)": 151.0, "r²SCAN-D4": 146.4, "ωB97M(2)": 141.3, "CCSD(T)": 140.5}, {"member": "Zr(nPr)Cl3", "ωB97M-V": 129.4, "PBE0-D3(BJ)": 143.8, "r²SCAN-D4": 138.2, "ωB97M(2)": 133.7, "CCSD(T)": 129.7}, {"member": "Hf(nPr)Cl3", "ωB97M-V": 125.2, "PBE0-D3(BJ)": 139.6, "r²SCAN-D4": 134.4, "ωB97M(2)": 131.4, "CCSD(T)": 125.8}, {"member": "Si(nPr)Cl3", "ωB97M-V": 138.8, "PBE0-D3(BJ)": 149.4, "r²SCAN-D4": 140.1, "ωB97M(2)": 139.5, "CCSD(T)": 133.4}, {"member": "Ge(nPr)Cl3", "ωB97M-V": 131.8, "PBE0-D3(BJ)": 143.0, "r²SCAN-D4": 134.5, "ωB97M(2)": 135.1, "CCSD(T)": 132.0}, {"member": "Sn(nPr)Cl3", "ωB97M-V": 124.5, "PBE0-D3(BJ)": 136.4, "r²SCAN-D4": 128.1, "ωB97M(2)": 127.7, "CCSD(T)": 125.9}], "agreement": {"margin": 4.0, "all methods": {"on_each_member's_sign": {"agree": 6, "disagree": 0}, "on_each_pair's_order": {"agree": 6, "disagree": 1, "too_close_to_tell": 8}}, "PBE0-D3(BJ) against ωB97M-V": {"on_each_member's_sign": {"agree": 6, "disagree": 0}, "on_each_pair's_order": {"agree": 10, "disagree": 0, "too_close_to_tell": 5}, "mean_difference": 13.2, "mean_absolute_difference_as_percent_of_the_mean_size": 10.1, "mean_absolute_difference_in_changes_between_members_as_percent_of_their_mean_size": 41.5}, "r²SCAN-D4 against ωB97M-V": {"on_each_member's_sign": {"agree": 6, "disagree": 0}, "on_each_pair's_order": {"agree": 8, "disagree": 1, "too_close_to_tell": 6}, "mean_difference": 6.27, "mean_absolute_difference_as_percent_of_the_mean_size": 4.8, "mean_absolute_difference_in_changes_between_members_as_percent_of_their_mean_size": 77.0}, "ωB97M(2) against ωB97M-V": {"on_each_member's_sign": {"agree": 6, "disagree": 0}, "on_each_pair's_order": {"agree": 9, "disagree": 0, "too_close_to_tell": 6}, "mean_difference": 4.1, "mean_absolute_difference_as_percent_of_the_mean_size": 3.1, "mean_absolute_difference_in_changes_between_members_as_percent_of_their_mean_size": 40.4}, "CCSD(T) against ωB97M-V": {"on_each_member's_sign": {"agree": 6, "disagree": 0}, "on_each_pair's_order": {"agree": 7, "disagree": 1, "too_close_to_tell": 7}, "mean_difference": 0.533, "mean_absolute_difference_as_percent_of_the_mean_size": 1.8, "mean_absolute_difference_in_changes_between_members_as_percent_of_their_mean_size": 60.5}}}, {"quantity": "the saddle point's enthalpy over the separate reactants at 298 K, in kJ/mol", "methods_and_checks": ["Single points, in Gaussian bases, on PBE0-D3(BJ) structures, with shared vibrational and spin–orbit terms. CCSD(T) is in a triple-zeta basis, with MP2's correction to quadruple zeta. A member may never have been made. The check that follows covers only the members that are marked as within it. A check on 9 measured activation energies (of β-hydride elimination from alkyls of B, Al and Ga, and of the decay of SiH4, Si2H6 and GeH4) missed its marks, as only 5 gave a saddle in PBE0. With ωB97M-V added for such saddles, 9 of the same cases give one, and ωB97M-V is off by a mean of 10 kJ/mol (6.3%), and most on Si2H6, whose saddle lies under its products. Its changes between like molecules are 83% off, and too few are clear for a verdict."], "members": [{"member": "Ti(nPr)Cl3", "note": "In enthalpy the saddle lies below the separate products, so parting those takes more than this barrier.", "ωB97M-V": 123.0, "PBE0-D3(BJ)": 128.0, "r²SCAN-D4": 126.5, "ωB97M(2)": 125.4, "CCSD(T)": 124.6}, {"member": "Zr(nPr)Cl3", "note": "In enthalpy the saddle lies below the separate products, so parting those takes more than this barrier.", "ωB97M-V": 105.7, "PBE0-D3(BJ)": 109.0, "r²SCAN-D4": 104.8, "ωB97M(2)": 108.9, "CCSD(T)": 107.5}, {"member": "Hf(nPr)Cl3", "note": "In enthalpy the saddle lies below the separate products, so parting those takes more than this barrier.", "ωB97M-V": 113.2, "PBE0-D3(BJ)": 115.7, "r²SCAN-D4": 111.9, "ωB97M(2)": 115.3, "CCSD(T)": 116.9}, {"member": "Si(nPr)Cl3", "ωB97M-V": 317.5, "PBE0-D3(BJ)": 309.5, "r²SCAN-D4": 301.1, "ωB97M(2)": 325.6, "CCSD(T)": 326.3}, {"member": "Ge(nPr)Cl3", "ωB97M-V": 328.0, "PBE0-D3(BJ)": 320.2, "r²SCAN-D4": 309.1, "ωB97M(2)": 336.3, "CCSD(T)": 337.3}, {"member": "Sn(nPr)Cl3", "ωB97M-V": 287.2, "PBE0-D3(BJ)": 281.4, "r²SCAN-D4": 268.3, "ωB97M(2)": 292.2, "CCSD(T)": 293.7}], "agreement": {"margin": 4.0, "all methods": {"on_each_member's_sign": {"agree": 6, "disagree": 0}, "on_each_pair's_order": {"agree": 15, "disagree": 0}}, "PBE0-D3(BJ) against ωB97M-V": {"on_each_member's_sign": {"agree": 6, "disagree": 0}, "on_each_pair's_order": {"agree": 15, "disagree": 0}, "mean_difference": -1.8, "mean_absolute_difference_as_percent_of_the_mean_size": 2.5, "mean_absolute_difference_in_changes_between_members_as_percent_of_their_mean_size": 5.6}, "r²SCAN-D4 against ωB97M-V": {"on_each_member's_sign": {"agree": 6, "disagree": 0}, "on_each_pair's_order": {"agree": 15, "disagree": 0}, "mean_difference": -8.82, "mean_absolute_difference_as_percent_of_the_mean_size": 4.7, "mean_absolute_difference_in_changes_between_members_as_percent_of_their_mean_size": 9.6}, "ωB97M(2) against ωB97M-V": {"on_each_member's_sign": {"agree": 6, "disagree": 0}, "on_each_pair's_order": {"agree": 15, "disagree": 0}, "mean_difference": 4.85, "mean_absolute_difference_as_percent_of_the_mean_size": 2.3, "mean_absolute_difference_in_changes_between_members_as_percent_of_their_mean_size": 2.6}, "CCSD(T) against ωB97M-V": {"on_each_member's_sign": {"agree": 6, "disagree": 0}, "on_each_pair's_order": {"agree": 15, "disagree": 0}, "mean_difference": 5.28, "mean_absolute_difference_as_percent_of_the_mean_size": 2.5, "mean_absolute_difference_in_changes_between_members_as_percent_of_their_mean_size": 3.3}}}]}